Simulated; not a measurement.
{"formula": "SrSeS2", "space_group": "C2/c", "property": "refractive index and optical absorption", "method": {"name": "r²SCAN+rVV10 by independent particles, moved to HSE06's gap, without excitons, local fields, phonons or spin–orbit coupling", "program": "dft", "known_error": "In our tests on 54 crystals with direct gaps over 1.2 eV, it missed the refractive index measured below the gap by 3% on average, while Abbe numbers were about a quarter too high, and absorption near the edge was often only half the measured."}, "notes": ["Local fields, which are strong in a molecule or a molecular ion, would lower the index most along its bonds, and can halve the birefringence.", "The onsets share the error of HSE06's gap. In our tests on 150 semiconductors to which it gave 1 to 4 eV, HSE06 missed the measured gap by 0.3 eV on average, and was up to about 1 eV too narrow in ionic ones.", "Coordinates of k are in the reciprocal axes of the conventional cell."], "caution": "The crystal's structure or ground state is in some doubt; see the notes after the results.", "structure": {"cell": {"a": 8.299, "b": 7.421, "c": 8.26, "beta": 120.19}, "sites": [["Sr", "4e", 0, 0.1182, 0.25], ["Se", "4e", 0, 0.6009, 0.25], ["S", "8f", 0.1445, 0.2078, 0.6567]], "relaxed_in": "r²SCAN+rVV10", "starting_structure": "a calculated one from the Alexandria database"}, "values": {"refractive_index_at_long_wavelengths": 2.36, "electronic_permittivity": 5.55, "refractive_index_at_589_nm": 2.69, "refractive_index_at_589_nm_by_polarisation": {"at 41° from c": 2.06, "at 11° from a": 2.94, "along b": 2.99}, "birefringence_at_long_wavelengths": 0.669, "birefringence_at_589_nm": 0.923, "abbe_number": null, "onset_of_direct_absorption_at_1_per_μm_eV": 1.78, "onset_above_band_gap_eV": 0.13, "onset_of_direct_absorption_at_10_per_μm_eV": 2.3, "direct_absorption_at_589_nm_per_μm": 6.8, "efficiency_of_an_ideal_solar_cell_0.5_μm_thick_by_direct_absorption_percent": 25.3}, "ground_state": {"method": "r²SCAN+rVV10", "program": "dft", "energy_above_hull_meV_per_atom": 99, "magnetic_order": "none"}, "notes_on_the_results": {"notes": ["Every transition is moved up by 0.72 eV, which makes the least direct gap 1.67 eV, as in HSE06. The band gap in HSE06 is 1.65 eV, and without phonons nothing is absorbed between the two.", "The transition across r²SCAN+rVV10's least direct gap, at the zone-boundary point k = (0, 1, 0), is forbidden or nearly so: its Kane energy 2|p|²/m is under 0.01 eV. The first transition at that point whose mean Kane energy is 1 eV or more lies 1.78 eV higher.", "Some polarisation reaches 1 per μm at 1.72 eV, and at 2.27 eV all of them do, a spread of 0.55 eV. The first polarisation lies at 19° from a and the last nearly perpendicular to the ab plane, 79° apart.", "Up to 9 eV, the mean ε₂, smoothed by 0.1 eV, has peaks of 3.5 at 2.5 eV, 3.9 at 4.0 eV and 7.3 at 7.9 eV.", "Light of 589 nm lies above the direct gap, so the index there is the real part of a complex one, which we haven't tested and which can change fast with the wavelength. The mean index doesn't rise from 656 nm to 486, where it is 2.75 and 2.44, so it has no Abbe number.", "Sunlight (AM1.5G) offers 24.1 mA/cm² above the band gap of 1.65 eV, of which a film 500 nm thick on a mirror, with no reflection at its front, absorbs 20.4. With only the radiative loss of a perfect absorber with that gap, a film's efficiency would be 25.3%.", "The remaining notes are on the crystal's structure and ground state.", "Started from a learned potential's guess instead, DFT relaxes the crystal into another form, with space group C2/c and 27.64 Å³ per atom, which is 21 meV per atom lower, and which the energy above the hull doesn't count.", "At its size, the gap in r²SCAN+rVV10 is typically 20 to 40% too narrow, by our tests, and can be under half the real one."]}, "run_times": {"this_property": ["HSE06 single point with band energies (8 atoms, 64 k-points, bands at 2 k-points): 13 s on 16 vCPUs (AMD EPYC).", "r²SCAN+rVV10 single point with independent-particle optics (8 atoms, 75 k-points, 88 bands, k·p interpolation between the k-points): 44 s on 4 vCPUs (AMD EPYC).", "r²SCAN+rVV10 single point with independent-particle optics (8 atoms, 75 k-points, 1 k-point for the optics, 23 empty bands): 20 s on 4 vCPUs (AMD EPYC).", "Together these used 7.7 vCPU-minutes."]}}